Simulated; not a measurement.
{"formula": "Y4ScS5", "space_group": "I4/mmm", "property": "Bader charges", "method": {"name": "r²SCAN, with Bader's analysis of the density", "program": "our DFT code", "known_error": "In our tests on over 100 crystals, our DFT code's and VASP's mean charges of an element differed by 0.01 e in the median, and by about 0.3 e at most, in perchlorates, where our DFT code's match a calculation with all the electrons."}, "notes": ["Sites are numbered by element in the order of the structure's list, and are given only where an element's atoms differ by 0.05 e or more.", "A Bader charge is not an oxidation state: in a salt it's usually smaller, and in an alloy it also counts how the atoms share the space.", "Our own script averages the atoms' charges, and gives any maximum of the density on a bond between two like atoms of a non-metal or metalloid to those atoms.", "Electrons between the atoms, as in an electride, count as an atom's unless the density has a maximum there."], "values": {"mean_charges_e": {"Y": 1.73, "Sc": 1.61, "S": -1.71}, "charges_of_unlike_sites_e": {"S1": -1.65, "S2": -1.71, "S3": -1.73}, "mean_basin_volumes_Å3": {"Y": 15.0, "Sc": 11.8, "S": 26.6}}, "structure": {"cell": {"a": 3.874, "c": 27.309}, "sites": [["Y", "4e", 0, 0, 0.1985], ["Y", "4e", 0, 0, 0.401], ["Sc", "2a", 0, 0, 0], ["S", "2b", 0, 0, 0.5], ["S", "4e", 0, 0, 0.0966], ["S", "4e", 0, 0, 0.2999]], "relaxed_in": "r²SCAN", "starting_structure": "a calculated one from the Alexandria database"}, "ground_state": {"method": "r²SCAN", "program": "our DFT code", "energy_above_hull_meV_per_atom": 22, "magnetic_order": "none"}, "run_times": {"this_property": ["Our DFT code, r²SCAN single point with Bader charges (10 atoms, 484 k-points): 16 s on 4 vCPUs (AMD EPYC)."]}}